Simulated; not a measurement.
{"formula": "Cd2Sn2As3P", "space_group": "C2", "property": "second-order optical susceptibility", "method": {"name": "r²SCAN perturbation theory to third order, for the electrons at low frequency with the ions held, on the structure from r²SCAN+rVV10", "program": "The DFT code, with our own scripts for the figures over directions", "known_error": "The error of these figures isn't known, since our tests against measurement counted no such run."}, "notes": ["The response has local fields but no excitons, and keeps r²SCAN's own gap, which is about 0.2 eV on its k-mesh, though a mesh can miss the band edges.", "The values leave out spin–orbit coupling.", "The remaining notes are on the crystal's structure and ground state.", "The ground state's two gaps alone don't show whether spin–orbit coupling has inverted the bands."], "caution": "Some of these results are doubtful; see the notes after them.", "structure": {"cell": {"a": 13.291, "b": 6.078, "c": 6.043, "beta": 116.79}, "sites": [["Cd", "4c", 0.1204, 0, 0.8606], ["Sn", "4c", 0.1243, 0.4886, 0.3774], ["As", "2a", 0, 0.7381, 0], ["As", "4c", 0.2502, 0.7404, 0.7494], ["P", "2b", 0, 0.2542, 0.5]], "relaxed_in": "r²SCAN+rVV10", "starting_structure": "a calculated one from the Open Quantum Materials Database"}, "values": {"powder_d_pm_per_V": null, "largest_d_with_pump_and_harmonic_polarised_alike_pm_per_V": null}, "ground_state": {"method": "r²SCAN+rVV10", "program": "dft", "energy_above_hull_meV_per_atom": 2, "magnetic_order": "none"}, "notes_on_the_results": {"notes": ["This run failed a check, so its figures are only in these notes, as calculated, and aren't given as values. In r²SCAN+rVV10 the gap is only 0.17 eV, which is too small for us to rely on a response of third order. In r²SCAN+rVV10 the least direct gap is only 0.17 eV, which is too small for us to rely on a response of third order.", "d = χ⁽²⁾/2 in pm/V, with x along a, y along b and z normal to both: d₁₆ = −466, d₂₃ = +185, d₂₂ = −177, d₁₄ = +152, and symmetry gives the rest.", "Kurtz and Perry's root mean square over orientations, as for a powder, is 350 pm/V. With the pump and its harmonic polarised alike, d reaches 614 pm/V, at θ = 80° from z and φ = 141° from x.", "The electrons' refractive index at low frequency is 3.623 for light polarised along b; 3.639 at θ = 20° from z and φ = 180° from x; 3.806 at θ = 70° from z and φ = 0° from x (x lies along a, and z is normal to a and b). Miller's ratio, the powder's d over the cube of the mean susceptibility of 12.6, is 0.174 pm/V.", "The k-points, the basis and the real-space grids leave an error of up to about 19% of the largest entry of χ⁽²⁾. That is the program's own bound, whose part from the k-points was 2 to 25 times the true error in our tests.", "The remaining notes are on the crystal's structure and ground state.", "In r²SCAN+rVV10, a gap as narrow as this crystal's is often half the real one, or less."]}, "run_times": {"this_property": ["r²SCAN DFPT Raman tensors and χ⁽²⁾ with their ground state, 2 runs (8 atoms, 12×12×12 non-uniform k-mesh for the field's response in a reduced basis): 68 min (5×5×5 k-mesh) and 2.9 h (4×4×4 k-mesh) on 16 vCPUs."]}}